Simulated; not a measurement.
{"formula": "TlIn2VCl6", "space_group": "P2_1/c", "property": "relaxed structure and formation energy", "method": {"name": "r²SCAN+U+rVV10 (U = 1 eV on V)", "program": "our DFT code", "known_error": "On oxides and halides with a U in our tests, it missed measured formation enthalpies by 0.03 eV per atom and volumes by 2% on average. Its competing phases and elements may have used any of our builds. Put on one zero, their energies agreed within 0.13 meV per atom in nine of ten, but about one magnetic run in fifty ended in another state."}, "notes": ["A learned potential took the relaxation's first steps, and DFT finished it. No distortion of lower symmetry was looked for, except any that an order of spins or orbitals brings, so the crystal may be unstable against one.", "The values with spin–orbit coupling rest on a further run, with no atom moved and the spins started along c. All the others leave it out. In our tests on six compounds, our DFT code and VASP differed by 0.01 eV per atom on average in the coupling's effect on the formation energy.", "The hull is built from a list of measured and predicted phases of these elements, in the same method. Most of those were relaxed by a learned potential and then loosely by DFT, which in a few left the potential's cell as it was.", "The energies of the metals with a U, and of O₂, F₂ and Cl₂, each have a shift that is fitted to measured formation enthalpies.", "A label such as Cl1 counts that element's sites, in the structure's order.", "The formation energy is relative to hcp Tl, fcc In, V's fitted energy and Cl₂'s fitted energy.", "Our list of phases has no other structure of this formula, so none was compared.", "Its gap is called direct or indirect in the zone of the magnetic cell, which is twice as large as the crystal's primitive cell and folds its bands.", "In our tests on five chlorides and bromides, the gap in r²SCAN with a U was up to 1.5 eV too narrow.", "r²SCAN+U+rVV10 can choose the wrong magnetic order, or give one to a crystal that really has none."], "caution": "Some of these results are doubtful; see the notes after them.", "values": {"formation_energy_eV_per_atom": -1.211, "energy_above_hull_meV_per_atom": 89, "band_gap_eV": 0.82, "gap_is_direct": false, "least_direct_gap_eV": 0.87, "density_g_per_cm3": 4.3, "volume_Å3_per_atom": 26.93, "magnetic_order": "antiferromagnetic", "kind_of_order_is_decided_in_this_method": false, "net_moment_μB_per_formula_unit": 0.0, "formation_energy_with_spin_orbit_eV_per_atom": -1.19, "band_gap_with_spin_orbit_eV": 0.81, "dimensions_of_bonding": 3, "is_polar": false, "nearest_neighbours_Å": {"V–Cl": 2.39, "In–Cl": 2.97, "Tl–Cl": 3.11}, "neighbours": {"Tl": "6 Cl (2 at 3.11, 2 at 3.25 and 2 at 3.33 Å) and 2 In at 3.65 Å", "In": "7 Cl at 2.97 to 3.55 Å and 1 Tl at 3.65 Å [2 more Cl at 4.10 to 4.20 Å]", "V": "6 Cl (2 at 2.39 and 4 at 2.40 Å) [VCl₆ octahedron]", "Cl1": "1 V at 2.40 Å, 3 In (1 at 2.98, 1 at 3.13 and 1 at 3.55 Å) and 1 Tl at 3.25 Å", "Cl2": "1 V at 2.39 Å, 2 In at 3.01 and 3.29 Å and 1 Tl at 3.33 Å", "Cl3": "1 V at 2.40 Å, 2 In at 2.97 and 3.10 Å and 1 Tl at 3.11 Å"}, "lowest_mixture_of_other_formulas": [{"formula": "In7Cl9", "space_group": "Pa-3", "share_of_atoms": 0.4, "formation_energy_eV_per_atom": -1.074, "structure_is_from": "the Materials Project"}, {"formula": "Tl3InCl6", "space_group": "P4_2/m", "share_of_atoms": 0.25, "formation_energy_eV_per_atom": -1.291, "structure_is_by_analogy": true}, {"formula": "VCl2", "space_group": "P-3m1", "share_of_atoms": 0.225, "formation_energy_eV_per_atom": -1.623, "structure_is_from": "the Materials Project"}, {"formula": "TlVCl3", "space_group": "P6_3/mmc", "share_of_atoms": 0.125, "formation_energy_eV_per_atom": -1.456, "structure_is_from": "the Materials Project"}], "energy_above_that_mixture_meV_per_atom": 89}, "structure": {"cell": {"a": 6.553, "b": 8.415, "c": 11.097, "beta": 118.37}, "sites": [["Tl", "2a", 0, 0, 0], ["In", "4e", 0.2016, 0.0753, 0.7503], ["V", "2d", 0.5, 0, 0.5], ["Cl", "4e", 0.1669, 0.1427, 0.4777], ["Cl", "4e", 0.2662, 0.7306, 0.9037], ["Cl", "4e", 0.4236, 0.092, 0.2773]], "relaxed_in": "r²SCAN+U+rVV10 (U = 1 eV on V)", "before_relaxation": {"source": "a calculated one from the Alexandria database", "space_group": "P2_1/c", "cell": {"a": 6.923, "b": 8.225, "c": 12.1, "beta": 120.75}, "sites": [["Tl", "2a", 0, 0, 0], ["In", "4e", 0.1999, 0.0672, 0.7305], ["V", "2d", 0.5, 0, 0.5], ["Cl", "4e", 0.1824, 0.1514, 0.4753], ["Cl", "4e", 0.2678, 0.7385, 0.9195], ["Cl", "4e", 0.4033, 0.0735, 0.2855]]}}, "notes_on_the_results": {"notes": ["Through its 6 Cl, Tl shares faces with 2 In, edges with 2 In, and corners with 4 In and 6 V. Through its 7 Cl, In shares a face with 1 Tl, edges with 1 Tl, 3 In and 3 V, and corners with 2 Tl, 4 In and 1 V. Through its 6 Cl, V shares edges with 6 In, and corners with 6 Tl and 2 In.", "The magnetic order is undecided, since the lowest states are too close to rank with confidence.", "The gap depends on the order: in r²SCAN+U+rVV10 and on the same k-points, another state, with a net moment of 2.0 μB per formula unit, has a gap that is 0.15 eV narrower.", "Occupations of the d shells' natural orbitals, out of 1 for each spin, with U = 1 eV on V: V, majority 0.99 × 2, 0.29, 0.26, 0.20 and minority 0.23, 0.22, 0.09, 0.07, 0.06.", "The electrons with a U may settle in several states, and this is the lowest that a search found in this cell."]}, "run_times": {"relaxation_and_ground_state": ["The learned potential PET-OMat, first guess at the structure, which DFT may not use (20 atoms): 10 s on 4 vCPUs (AMD EPYC).", "Our DFT code, r²SCAN+U+rVV10 single point, 20 runs (spin-polarised): from 7 s (20 atoms, 36 k-points, light settings) to 2.4 min (40 atoms, 12 k-points, light settings) on 16 vCPUs, summing to 17 min.", "Our DFT code, r²SCAN+U+rVV10 single point (20 atoms, 24 k-points, light settings): 31 s on 4 vCPUs (Intel Xeon).", "Our DFT code, r²SCAN+U+rVV10 search for the lowest filling of the orbitals (20 atoms, 6 k-points, spin-polarised, light settings): 5.5 min on 4 vCPUs (Intel Xeon).", "Our DFT code, r²SCAN+U+rVV10 search for the lowest filling of the orbitals (40 atoms, 4 k-points, spin-polarised, light settings): 3.0 min on 16 vCPUs (AMD EPYC).", "Our DFT code, r²SCAN+U+rVV10 relaxation, 5 runs (spin-polarised): from 44 s (20 atoms, 72 k-points, 2 steps) to 2.6 min (20 atoms, 36 k-points, 3 steps) on 16 vCPUs, summing to 8.1 min.", "Our DFT code, r²SCAN+U+rVV10 single point with band energies, 4 runs (40 atoms, spin-polarised): from 47 s (18 k-points, bands at 15 k-points) to 3.8 min (36 k-points, bands at 62 k-points) on 16 vCPUs (Intel Xeon), summing to 7.5 min.", "Our DFT code, r²SCAN+U+rVV10+SOC single point with band energies (40 atoms, 18 k-points, bands at 15 k-points): 7.1 min on 16 vCPUs (Intel Xeon).", "Together these used 12 vCPU-hours."]}}